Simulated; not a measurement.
{"subject": "Segregation of B as an interstitial to the coincidence interface of Al3Sc(111) with Si-terminated 3C-SiC(111)", "series": ["Guests as interstitials at the coincidence interface of Al3Sc(111) with Si-terminated 3C-SiC(111), in which the guest changes", "B as an interstitial at the interfaces of Al3Sc (L12), in which the other material or the faces that meet changes"], "method": "Plane-wave PAW r²SCAN, at a cutoff of 390 eV, with no spin–orbit coupling, zero-point energy or entropy. The periodic cell has 200 sites and one guest for every 1.16 nm² of the interface, 11.6 Å from its images. Its size is fixed, and its second interface, whose atoms are held, is 14.0 Å away across the Al3Sc. The learned potential PET-MAD proposed forms at the interface from 66 starts. r²SCAN relaxed 7 of those forms, mostly the likeliest to be lowest. The perfect crystal, in a cell of 108 sites, was searched likewise. Throughout, the perfect crystal included, the guest is an added atom. It may prefer another sort of site, which isn't compared here. A guest beside a vacancy wasn't tried, and a large one may lie lower there. Nor was it tried on the sites of the SiC or inside that, where it may lie lower. Relaxations ran to 0.015 eV/Å, looser than the program's default, on 4 k-points with a Gaussian smearing of 0.25 eV. Each energy is a single point on 20 k-points, at a smearing of 0.15 eV, with a search for lower electronic states, extrapolated to no smearing. In those the program solves a few k-points and interpolates to the rest, which isn't its default, and the search's trials take a coarser mesh. The other cells' meshes are about as dense. The other methods are such single points on r²SCAN's lowest structures, scaled to their own volume of Al3Sc: PBEsol (390 eV, lengths × 0.9961) and RPBE (390 eV, lengths × 1.0128). Neighbours are an element's atoms up to 1.25 times as far as its nearest. A Bader charge is left out where the program warned that the basins are ill-defined. A segregation energy is a form's energy less that of the guest's lowest form in the perfect crystal, so a negative one means that the interface binds it. Whether the guest would dissolve or precipitate isn't tested.", "known_errors": "In our tests on 6 cases at interfaces, twice the area moved the lowest segregation energy by 0.04 eV on average (8% of the mean size, and at most 0.11 eV), and the change in the work of separation by 0.07 eV on average (8% of the mean size, and at most 0.18 eV). Harder searches on other potentials found a form over 0.05 eV lower, in the bulk or at the interface, in none of 20 random cases, and on the faces in 4 of 20. None of those tests had a compound wire or SiO2. An added guest in a conducting compound has many forms. ", "lab_check": "Too few measurements could be compared to pass or fail our segregation energies at interfaces. Against the only one, a loosely measured enthalpy at Al's interface with Al₂O₃, r²SCAN bound the guest too weakly, by 57% of the measured size.", "clean_interface": {"method": "r²SCAN", "surface_cells_of_wire_and_partner": [4, 13], "angle_between_their_shortest_lattice_vectors_deg": 13.9, "wire_strain_percent": 0, "partner_principal_strains_percent": [4.1, 4.1], "wire_thickness_A": 14.0, "partner_thickness_A": 10.4, "wire_atoms_in_a_full_layer": 16, "wire_atoms_added_at_the_interface": 0, "wires_outer_layers": [{"atoms": 16, "spacing_from_the_partners_first_layer_A": 2.46}], "pairs_across_the_interface": {"Al-C": {"shortest_A": 3.12}, "Al-Si": {"shortest_A": 2.53, "within_2.78_A": {"pairs_per_nm2": 7.8, "mean_A": 2.61}}, "Sc-C": {"shortest_A": 3.06}, "Sc-Si": {"shortest_A": 2.69, "within_3.37_A": {"pairs_per_nm2": 6.1, "mean_A": 2.88}}}, "work_of_separation_J_m2": 2.43, "work_of_parting_one_layer_within_the_wire_J_m2": 2.27, "found_by": "learned potentials' searches over translations and the number of the wire's formula units, with the lowest forms relaxed in r²SCAN. The orientation and termination were chosen, and the interface was kept sharp."}, "in_the_perfect_crystal": [{"form": "interstitial", "r²SCAN": {"nearest_site_of_the_clean_cell_A": 2.04, "guest_to_neighbours_A": {"Al": [2.08, 2.08, 2.08, 2.08], "Sc": [2.21, 2.21]}, "guest_Voronoi_volume_A3": 9.5, "largest_move_of_the_host_A": 0.17, "guest_Bader_charge_e": -3.5}}, {"form": "interstitial", "r²SCAN": {"nearest_site_of_the_clean_cell_A": 1.1, "guest_to_neighbours_A": {"Al": [2.02, 2.24, 2.25, 2.25, 2.25]}, "guest_Voronoi_volume_A3": 11.6, "largest_move_of_the_host_A": 0.92, "above_the_lowest_eV": 0.64}}], "at_the_interface": [{"form": "interstitial, 0.8 Å from the plane", "such_places_per_nm2": 2.59, "r²SCAN": {"nearest_site_of_the_clean_cell_A": 1.23, "guest_to_neighbours_A": {"Si": [2.0], "Al": [2.04, 2.1, 2.16], "Sc": [2.72, 3.23, 3.28]}, "guest_Voronoi_volume_A3": 12.5, "largest_move_of_the_host_A": 0.81, "guest_Bader_charge_e": -2.81, "segregation_energy_eV": -1.08}}, {"form": "interstitial, 0.4 Å from the plane, towards the SiC", "such_places_per_nm2": 2.59, "r²SCAN": {"nearest_site_of_the_clean_cell_A": 1.56, "guest_to_neighbours_A": {"C": [1.6], "Si": [2.07, 2.29, 2.35]}, "guest_Voronoi_volume_A3": 11.0, "largest_move_of_the_host_A": 0.52, "guest_Bader_charge_e": -0.67, "segregation_energy_eV": -0.95}}, {"form": "interstitial, 2.3 Å from the plane", "such_places_per_nm2": 2.59, "r²SCAN": {"nearest_site_of_the_clean_cell_A": 1.99, "guest_to_neighbours_A": {"Al": [2.07, 2.07, 2.08, 2.1], "Sc": [2.28, 2.31]}, "guest_Voronoi_volume_A3": 10.0, "largest_move_of_the_host_A": 0.29, "guest_Bader_charge_e": -3.47, "segregation_energy_eV": -0.69}}, {"form": "interstitial, 0.6 Å from the plane", "such_places_per_nm2": 2.59, "r²SCAN": {"nearest_site_of_the_clean_cell_A": 1.17, "guest_to_neighbours_A": {"Si": [1.92], "Al": [1.96, 2.08, 2.15]}, "guest_Voronoi_volume_A3": 12.2, "largest_move_of_the_host_A": 0.82, "guest_Bader_charge_e": -2.94, "segregation_energy_eV": -0.59}}, {"form": "interstitial, 2.3 Å from the plane", "such_places_per_nm2": 2.59, "r²SCAN": {"nearest_site_of_the_clean_cell_A": 2.0, "guest_to_neighbours_A": {"Al": [2.08, 2.08, 2.1, 2.11], "Sc": [2.22, 2.26]}, "guest_Voronoi_volume_A3": 9.9, "largest_move_of_the_host_A": 0.29, "guest_Bader_charge_e": -3.42, "segregation_energy_eV": -0.47}}, {"form": "interstitial, 2.2 Å from the plane", "such_places_per_nm2": 2.59, "r²SCAN": {"nearest_site_of_the_clean_cell_A": 1.27, "guest_to_neighbours_A": {"Al": [2.02, 2.18, 2.19, 2.25, 2.33], "Sc": [2.65, 2.86, 3.08]}, "guest_Voronoi_volume_A3": 11.5, "largest_move_of_the_host_A": 0.79, "guest_Bader_charge_e": -3.3, "segregation_energy_eV": -0.27}}], "lowest_form": {"segregation_energy_eV": {"r²SCAN": -1.08, "PBEsol": -0.8, "RPBE": -0.86}, "agreement": "The methods agree on the sign. In r²SCAN, PBEsol and RPBE the interface binds the guest. They span 0.28 eV, or 26% of the largest."}, "cohesion": {"method": "The cell is parted between its two materials by 13 Å of vacuum, with a dipole correction, and relaxed. The change in the work of separation is the guest's energy on the faces less that in its lowest form at the interface (Rice and Wang's measure), so a positive one strengthens it and a negative one embrittles it. This is ideal brittle parting, with no plasticity, and it matters only as far as the guest gathers there. r²SCAN relaxed 5 of the potential's forms on the faces. The two materials stay joined at the cell's second interface.", "lab_check": "This sort missed its lab check, of the sign of a guest's effect on adhesion. With the guest in the lowest form that counted on either face, r²SCAN (in some cases r²SCAN+rVV10) had the right sign in 12 of 13 cases where it lowers a measured adhesion, and in 6 of 11 where it raises one (3 of 11 before we found values on oxides' faces unsound, and stopped counting them). With the guest kept on the wire's face those were 9 of 13 and 9 of 11. Most of the measurements are loose, and a bare face can be far more reactive than a real one.", "doubts": ["Some of these results are doubtful; see the notes after them."], "with_the_guest_on_the_face_of_the_wire": {"form": "added, 0.3 Å beyond the outermost plane of the face of Al3Sc", "r²SCAN": {"guest_to_neighbours_A": {"Al": [2.07, 2.07, 2.07], "Sc": [2.66, 3.29, 3.3, 3.31]}, "largest_move_of_the_host_A": 0.36, "guest_Bader_charge_e": -2.52, "change_in_work_function_eV": -0.03, "segregation_energy_eV": -0.96}, "change_in_work_of_separation_eV_per_guest": {"r²SCAN": 0.12, "PBEsol": 0.1, "RPBE": 0.17}, "at_this_coverage": {"r²SCAN": {"J_m2": 0.02, "percent_of_the_clean_work": 0.7}}, "agreement": "The methods agree on the sign. In r²SCAN, PBEsol and RPBE it raises the work of this parting, which isn't the easiest. They span 0.07 eV, or 41% of the largest."}, "with_the_guest_on_the_face_of_the_other_material": {"form": "added, 0.9 Å beyond the outermost plane of the face of SiC", "r²SCAN": {"guest_to_neighbours_A": {"C": [1.75], "Si": [2.01, 2.01, 2.01]}, "largest_move_of_the_host_A": 0.24, "guest_Bader_charge_e": -0.95, "change_in_work_function_eV": 0.02, "segregation_energy_eV": -2.0}, "change_in_work_of_separation_eV_per_guest": {"r²SCAN": -0.92, "PBEsol": -1.43, "RPBE": -1.11}, "at_this_coverage": {"r²SCAN": {"J_m2": -0.13, "percent_of_the_clean_work": -5.2}}, "agreement": "The methods agree on the sign. In r²SCAN, PBEsol and RPBE it lowers the work of separation of the interface. They span 0.51 eV, or 36% of the largest."}, "notes_on_the_results": {"doubts": ["In r²SCAN, PBEsol and RPBE, on the faces, the cell without the guest is magnetic, and the guest can change its moments.", "The clean Al3Sc parts more easily within itself, so this isn't where the joint would break, and its own atoms may also gain by staying on the other face."]}}, "structure": {"about": "The lowest form at the interface, relaxed in r²SCAN, in Å, from the guest outwards. The interface is normal to z.", "cell": [[11.558, 0.0, 0.0], [-5.779, 10.01, 0.0], [-5.779, 3.337, 24.418]], "atoms": "B 0.00 0.00 0.00; Si 0.12 -0.39 1.96; Al 0.03 -1.88 -0.78; Al 1.65 1.21 -0.48; Al -1.76 1.16 -0.46; Sc -0.02 0.22 -2.72; C -1.61 0.07 2.67; C 1.52 0.82 2.63; Sc -2.79 -1.46 -0.69; Sc 2.90 -1.45 -0.48; Si -2.04 1.84 2.02; C 0.57 -2.25 2.56; Si 1.13 2.62 2.01; Sc -0.05 3.50 -0.41; Si -2.95 -1.22 1.98; Si 3.28 0.31 1.99; Al 1.52 -2.28 -2.93; Al -1.44 -2.29 -2.99; Al 2.89 0.22 -2.84; C -0.69 3.16 2.54; Al -2.91 0.23 -2.92; Si -0.78 -3.56 1.99; Si 2.33 -2.82 1.96; Al 1.43 2.73 -2.82; Al -1.46 2.73 -2.82; Al -1.40 -3.99 -0.50; Al 1.52 -3.98 -0.52; Al 4.33 1.01 -0.53; Al -4.44 0.95 -0.45; Al 2.95 3.55 -0.47; Al -2.98 3.57 -0.50; C 3.70 -1.51 2.55; C -2.52 -3.04 2.67; Si -1.61 0.04 4.53; Si 1.52 0.81 4.52; Si 0.60 -2.27 4.48; C -3.80 2.36 2.64; C -0.26 1.33 5.11; C 2.41 3.91 2.63; Al 1.43 -0.57 -5.23; Al -1.44 -0.57 -5.24; C -4.73 -0.70 2.66; Si -1.16 4.99 1.97; Si -0.69 3.13 4.49; Al -0.01 1.91 -5.20; C -1.16 -1.76 5.12; C 1.94 -0.99 5.10; Al 0.03 -4.77 -2.86; Si -5.13 1.08 2.00; Al 4.35 -2.31 -2.84; Al -4.36 2.71 -2.83; Al 4.35 2.72 -2.85; Al 4.39 -4.01 -0.50; C 2.83 -4.58 2.60; Si -2.49 -3.05 4.53; Si 3.71 -1.51 4.49; Al 5.85 -1.58 -0.51; Sc 0.02 -3.10 -5.26; C -3.39 0.54 5.14; Si 5.52 -1.97 1.99; C 2.85 2.09 5.13; Si -4.24 4.13 1.97; Sc 2.88 1.92 -5.19; Sc -2.90 1.93 -5.21; Sc 2.91 -4.80 -2.92; Si -3.81 2.34 4.52; Si 2.42 3.89 4.52; Sc 5.77 0.18 -2.90; Si -4.72 -0.74 4.52; C 1.06 -4.07 5.08; C -2.48 3.63 5.09; Al 2.90 -3.09 -5.27; C 0.63 4.40 5.11; Al -2.89 -3.10 -5.29; Al 4.32 -0.59 -5.24; Sc -5.80 3.55 -0.49; Al -4.34 -0.59 -5.27; Si -0.27 1.31 7.01; C -4.27 -2.53 5.13; C 5.05 -0.24 5.11; Si -1.15 -1.77 7.01; Si 1.96 -1.01 7.00; C 4.17 -3.30 5.09; C 5.94 -3.77 2.63; C -6.94 1.58 2.60; C 0.17 -0.48 7.61; Si -2.94 5.42 4.50; Al 0.00 -1.39 -7.61; Al 1.44 1.12 -7.59; Al -1.44 -5.59 -5.24; Al -1.45 1.12 -7.59; Al 1.44 -5.60 -5.25; Si -3.38 0.52 7.02; Si 2.85 2.07 7.02; Al 5.79 -4.82 -2.82; Al -5.79 1.91 -5.25; C -6.04 4.65 2.58; C -2.06 1.80 7.60; C -5.60 2.84 5.11; C 1.08 2.57 7.63; Al 7.25 -2.31 -2.91; Si -2.49 3.61 6.99; Sc 2.89 -1.38 -7.63; C -2.93 -1.27 7.64; Sc -2.90 -1.38 -7.63; Si 0.63 4.38 7.01; C 3.30 0.27 7.63; Al 7.31 -4.01 -0.47; Si -7.40 3.38 1.99; Sc 5.77 -3.10 -5.21; Si 5.96 -3.80 4.51; Si -6.94 1.56 4.51; C -0.70 -3.56 7.60; C 2.41 -2.80 7.58; Sc -0.03 3.62 -7.62; Si -4.26 -2.55 7.01; Al 1.43 -3.88 -7.62; Al -1.47 -3.88 -7.62; Si 4.18 -3.33 6.99; Al 4.32 1.14 -7.59; Al 4.34 -5.60 -5.24; Al -4.33 1.14 -7.61; Si -6.04 4.64 4.50; Al 2.86 3.63 -7.59; Al -2.90 3.62 -7.60; Si 7.71 -4.28 2.01; C -1.14 4.88 7.58; C -5.17 1.02 7.62; Si -5.60 2.84 7.01; Si 0.22 -0.55 9.50; Si -6.50 -0.26 7.01; Al 4.33 -3.87 -7.61; C 5.53 -2.06 7.60; C -4.27 4.12 7.58; Al 5.77 -1.36 -7.59; Si -2.07 1.80 9.50; Si 1.05 2.54 9.53; Sc 0.02 0.26 -9.98; Si -2.92 -1.29 9.54; Si 3.33 0.23 9.53; Si -0.68 -3.58 9.50; Si 2.45 -2.85 9.49; Sc -5.79 3.65 -7.64; Al -1.45 -2.21 -9.94; Si -4.71 5.93 6.98; C -1.63 0.01 10.19; C 1.55 0.72 10.18; Al 1.44 -2.22 -10.00; Al -2.88 0.37 -9.93; Sc 8.70 -4.80 -2.90; C 0.68 -2.30 10.07; Al 2.92 0.33 -9.94; Al 1.40 2.79 -9.93; Al -1.46 2.81 -10.00; Al 7.21 -5.60 -5.24; C -0.75 3.03 10.07; C -7.81 5.16 5.13; Si -1.18 4.84 9.49; Si -5.14 1.06 9.50; C 3.81 -1.57 10.07; C -2.44 -3.06 10.19; C -3.85 2.33 10.07; Al -0.05 -4.66 -10.01; Al 4.34 -2.15 -9.99; C -7.38 3.35 7.63; Al 7.19 -3.88 -7.61; Al 4.28 2.88 -9.93; Si -4.26 4.14 9.49; C -4.70 -0.82 10.19; Al -4.32 2.87 -9.99; Sc 2.87 -4.67 -9.96; Si -6.03 -2.09 9.50; Sc 5.81 0.41 -9.99; Si -7.80 5.15 7.01; C -2.92 5.38 10.01; C 0.18 6.11 10.07; Sc -0.03 0.46 12.09; Al 1.15 -2.27 12.10; Al -1.59 -2.24 12.08; Al -2.77 0.33 12.08; C -6.90 1.58 10.18; Al 5.70 -4.66 -9.99; Al 7.15 -2.16 -9.93; Al 2.68 0.49 12.19; Si -7.37 3.36 9.53; Al -1.26 3.05 12.07; C -6.05 4.67 10.07; Al 1.59 2.98 12.19; Al 4.04 -2.02 12.07; Al -4.41 -1.97 12.08; Al -4.11 2.73 12.10; Al -0.03 5.68 12.10; Sc -5.89 0.34 12.09; C -9.57 5.66 7.61; Sc -2.92 5.38 12.20; Sc 8.55 -4.67 -9.99; C -9.19 3.84 10.18; Al -5.78 5.10 12.07; Al -7.26 2.67 12.19; Si -9.63 5.62 9.50; Sc -8.63 5.33 12.09"}, "run_times": ["relaxations with the learned potential PET-MAD, which propose the guest's sites, 4 runs (108 to 200 atoms): 122 to 329 s each on 16 vCPUs (AMD EPYC, Intel Xeon).", "r²SCAN relaxation, 17 runs (108 to 201 atoms): 45 to 355 s each on 8 vCPUs (AMD EPYC, AMD EPYC 9755, Intel Xeon).", "r²SCAN single point, with a search for lower electronic states, in the DFT code, 3 runs (108 to 109 atoms): 245 to 567 s each on 8 vCPUs (AMD EPYC, Intel Xeon).", "PBEsol stresses of the perfect crystal, for its lattice, in the DFT code (4 atoms): 5 s on 16 vCPUs (AMD EPYC).", "PBEsol single point, with a search for lower electronic states, in the DFT code, 2 runs (108 to 109 atoms): 123 to 170 s each on 8 vCPUs (AMD EPYC, Intel Xeon).", "RPBE stresses of the perfect crystal, for its lattice, in the DFT code (4 atoms): 5 s on 16 vCPUs (AMD EPYC).", "RPBE single point, with a search for lower electronic states, in the DFT code, 2 runs (108 to 109 atoms): 108 to 123 s each on 8 vCPUs (AMD EPYC).", "r²SCAN single point, with a search for lower electronic states, in the DFT code, 3 runs (200 atoms): 25 to 62 s each on one H200.", "r²SCAN single point, with a search for lower electronic states, in the DFT code, 6 runs (201 atoms): 364 to 857 s each on 16 vCPUs (AMD EPYC, Intel Xeon).", "PBEsol single point, with a search for lower electronic states, in the DFT code (201 atoms): 247 s on 16 vCPUs (Intel Xeon).", "PBEsol single point, with a search for lower electronic states, in the DFT code, 2 runs (200 atoms): 20 s each on one H200.", "RPBE single point, with a search for lower electronic states, in the DFT code (201 atoms): 317 s on 16 vCPUs (AMD EPYC).", "RPBE single point, with a search for lower electronic states, in the DFT code, 2 runs (200 atoms): 20 to 24 s each on one H200.", "r²SCAN relaxation, in which at least one calculation stopped for want of memory, 10 runs: 361 to 754 s each on 8 vCPUs (AMD EPYC, AMD EPYC 9755, Intel Xeon).", "r²SCAN relaxation, 2 runs (200 atoms): 13 to 16 s each on one H200.", "r²SCAN relaxation, 5 runs (201 atoms): 332 to 550 s each on 16 vCPUs (AMD EPYC, AMD EPYC 9755).", "r²SCAN relaxation, 3 runs (200 to 201 atoms): 16 to 18 s each on one H100.", "r²SCAN single point, with a search for lower electronic states, in the DFT code, 4 runs (201 atoms): 26 to 63 s each on one H100.", "PBEsol single point, with a search for lower electronic states, in the DFT code, 2 runs (201 atoms): 22 to 43 s each on one H100.", "RPBE single point, with a search for lower electronic states, in the DFT code, 2 runs (201 atoms): 22 to 56 s each on one H100."]}